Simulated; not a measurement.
{"formula": "MnSc2TeO8", "space_group": "Cmmm", "property": "infrared spectrum", "method": {"name": "r²SCAN+U (U = 1.7 eV on Mn), from the harmonic vibrations at Γ and the Born charges, with those charges from Berry phases, and with the electronic permittivity in HSE06", "program": "dft", "known_error": "In our tests of r²SCAN on 200 measured infrared and Raman lines of 41 crystals, half of the frequencies were within 1.6% and nine in ten within 7%, soft ones worst, but no intensity was compared with a measurement; none of those tests was on a magnet."}, "notes": ["In our tests HSE06's electronic permittivity was 5% below the measured one in MnO, and 7 to 25% below PBEsol+U's in four oxides.", "By symmetry, the optical modes are 5Ag + 3B1g + 4B2g + 3B3g, seen in Raman spectra alone; 6B1u + 6B2u + 5B3u, seen in infrared spectra alone; and Au, seen in neither.", "Only a few kinds of bond are examined in naming a mode's motion, so it may also stretch others.", "The magnetic order has less symmetry than the atoms, and the modes are averaged over its domains, so any splitting that it causes is left out.", "The lines are at their harmonic, transverse frequencies. Stability away from Γ wasn't calculated. Intensities are areas, averaged over directions and for a mole of the formula as it's written. A relative one has the largest as 100, and is null where symmetry forbids the line. Brackets give the direction of the field that is absorbed. Only the main shares of the kinetic energy are given.", "The values leave out spin–orbit coupling.", "The remaining notes are on the crystal's structure and ground state.", "In our tests on oxides, the gap in r²SCAN with a U missed measured ones by 0.5 eV on average, and was about as often too wide as too narrow.", "r²SCAN+U can choose the wrong magnetic order, or give one to a crystal that really has none."], "structure": {"cell": {"a": 6.496, "b": 6.805, "c": 6.109}, "sites": [["Mn", "2a", 0, 0, 0], ["Sc", "4l", 0, 0.5, 0.2407], ["Te", "2d", 0, 0, 0.5], ["O", "4g", 0.2872, 0, 0], ["O", "4h", 0.2918, 0, 0.5], ["O", "8n", 0, 0.1818, 0.2528]], "relaxed_in": "r²SCAN+U (U = 1.7 eV on Mn)", "starting_structure": "a calculated one from the Alexandria database"}, "values": {"infrared_active_lines": 17, "strongest_line_cm-1": 509, "its_intensity_km_per_mol": 3379, "total_intensity_km_per_mol": 14250, "highest_polar_longitudinal_frequency_cm-1": 871, "lines": [{"frequency_cm-1": 120, "symmetry": "B1g", "relative_intensity": null, "raman_active": true, "kinetic_energy": "O 100%"}, {"frequency_cm-1": 166, "symmetry": "B2g", "relative_intensity": null, "raman_active": true, "kinetic_energy": "Sc 74%, O 26%"}, {"frequency_cm-1": 184, "symmetry": "B3g", "relative_intensity": null, "raman_active": true, "kinetic_energy": "Sc 97%"}, {"frequency_cm-1": 198, "symmetry": "B2u (∥ b)", "relative_intensity": 0, "raman_active": false, "kinetic_energy": "Te 46%, Mn 38%"}, {"frequency_cm-1": 198, "symmetry": "B1u (∥ c)", "relative_intensity": 3, "raman_active": false, "kinetic_energy": "Sc 48%, Te 27%"}, {"frequency_cm-1": 243, "symmetry": "B2u (∥ b)", "relative_intensity": 35, "raman_active": false, "kinetic_energy": "O 50%, Sc 48%"}, {"frequency_cm-1": 273, "symmetry": "B3u (∥ a)", "relative_intensity": 0, "raman_active": false, "kinetic_energy": "Te 47%, Mn 35%"}, {"frequency_cm-1": 281, "symmetry": "B1g", "relative_intensity": null, "raman_active": true, "kinetic_energy": "O 100%"}, {"frequency_cm-1": 286, "symmetry": "B2u (∥ b)", "relative_intensity": 5, "raman_active": false, "kinetic_energy": "O 77%, Sc 16%"}, {"frequency_cm-1": 298, "symmetry": "B2g", "relative_intensity": null, "raman_active": true, "kinetic_energy": "O 82%, Sc 18%"}, {"frequency_cm-1": 303, "symmetry": "B3u (∥ a)", "relative_intensity": 41, "raman_active": false, "kinetic_energy": "O 61%, Sc 36%"}, {"frequency_cm-1": 326, "symmetry": "Au", "relative_intensity": null, "raman_active": false, "kinetic_energy": "O 100%"}, {"frequency_cm-1": 327, "symmetry": "B2u (∥ b)", "relative_intensity": 0, "raman_active": false, "kinetic_energy": "O 54%, Mn 29%"}, {"frequency_cm-1": 360, "symmetry": "B1u (∥ c)", "relative_intensity": 74, "raman_active": false, "kinetic_energy": "Mn 50%, O 40%", "motion": "stretches Mn–O"}, {"frequency_cm-1": 392, "symmetry": "B1u (∥ c)", "relative_intensity": 68, "raman_active": false, "kinetic_energy": "O 42%, Te 30%, Mn 16%"}, {"frequency_cm-1": 408, "symmetry": "B1g", "relative_intensity": null, "raman_active": true, "kinetic_energy": "O 100%"}, {"frequency_cm-1": 428, "symmetry": "Ag", "relative_intensity": null, "raman_active": true, "kinetic_energy": "Sc 81%, O 19%"}, {"frequency_cm-1": 431, "symmetry": "B3g", "relative_intensity": null, "raman_active": true, "kinetic_energy": "O 97%", "motion": "stretches Mn–O"}, {"frequency_cm-1": 444, "symmetry": "B3u (∥ a)", "relative_intensity": 14, "raman_active": false, "kinetic_energy": "Mn 47%, Sc 26%, O 16%"}, {"frequency_cm-1": 452, "symmetry": "B2g", "relative_intensity": null, "raman_active": true, "kinetic_energy": "O 98%"}, {"frequency_cm-1": 464, "symmetry": "B2u (∥ b)", "relative_intensity": 7, "raman_active": false, "kinetic_energy": "O 89%", "motion": "stretches Mn–O"}, {"frequency_cm-1": 472, "symmetry": "B1u (∥ c)", "relative_intensity": 7, "raman_active": false, "kinetic_energy": "O 88%"}, {"frequency_cm-1": 497, "symmetry": "B2g", "relative_intensity": null, "raman_active": true, "kinetic_energy": "O 94%"}, {"frequency_cm-1": 509, "symmetry": "B3u (∥ a)", "relative_intensity": 100, "raman_active": false, "kinetic_energy": "O 89%", "motion": "stretches Mn–O"}, {"frequency_cm-1": 536, "symmetry": "Ag", "relative_intensity": null, "raman_active": true, "kinetic_energy": "O 89%", "motion": "stretches Mn–O"}, {"frequency_cm-1": 555, "symmetry": "B3g", "relative_intensity": null, "raman_active": true, "kinetic_energy": "O 100%", "motion": "stretches Te–O"}, {"frequency_cm-1": 591, "symmetry": "B2u (∥ b)", "relative_intensity": 32, "raman_active": false, "kinetic_energy": "O 84%", "motion": "stretches Te–O"}, {"frequency_cm-1": 594, "symmetry": "B1u (∥ c)", "relative_intensity": 0, "raman_active": false, "kinetic_energy": "O 91%"}, {"frequency_cm-1": 659, "symmetry": "Ag", "relative_intensity": null, "raman_active": true, "kinetic_energy": "O 100%", "motion": "stretches Te–O"}, {"frequency_cm-1": 679, "symmetry": "B3u (∥ a)", "relative_intensity": 33, "raman_active": false, "kinetic_energy": "O 91%", "motion": "stretches Te–O"}, {"frequency_cm-1": 690, "symmetry": "Ag", "relative_intensity": null, "raman_active": true, "kinetic_energy": "O 92%", "motion": "stretches Mn–O"}, {"frequency_cm-1": 697, "symmetry": "B1u (∥ c)", "relative_intensity": 2, "raman_active": false, "kinetic_energy": "O 96%", "motion": "stretches Te–O"}, {"frequency_cm-1": 782, "symmetry": "Ag", "relative_intensity": null, "raman_active": true, "kinetic_energy": "O 100%", "motion": "stretches Te–O"}]}, "ground_state": {"method": "r²SCAN+U", "program": "dft", "energy_above_hull_meV_per_atom": 66, "magnetic_order": "antiferromagnetic"}, "notes_on_the_results": {"notes": ["The Born charges, as means over directions and each element's atoms, are 4.33 for Mn, 4.35 for Sc, 5.76 for Te and −2.35 for O. A line's dipole needn't follow from the mean Born charges, since their principal values run from 2.39 to 5.57 for Mn, from 3.39 to 7.91 for Te and from −4.83 to −1.07 for O."]}, "run_times": {"this_property": ["r²SCAN+U finite-difference Γ-point phonons with their ground state (24 atoms, 105 k-points, spin-polarised): 23 min on 16 vCPUs (Intel Xeon).", "r²SCAN+U single point with Berry-phase polarisation, 22 runs (24 atoms, 192 k-points, spin-polarised): 31 s to 3.3 min each on 16 vCPUs, summing to 27 min.", "HSE06 single point (24 atoms, 30 k-points, spin-polarised): 29 s on 16 vCPUs (AMD EPYC).", "HSE06 DFPT permittivity and Born charges with their ground state (24 atoms, 30 k-points, further k-points of its own for the field's response, spin-polarised): 7.0 min on 32 vCPUs (AMD EPYC).", "Together these used 17 vCPU-hours."]}}